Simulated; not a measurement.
{"formula": "Ca8Sb5P", "space_group": "I-4", "property": "Bader charges", "method": {"name": "r²SCAN+rVV10, with Bader's analysis of the density", "program": "our DFT code", "known_error": "In our tests on over 100 crystals, our DFT code's and VASP's mean charges of an element differed by 0.01 e in the median, and by about 0.3 e at most, in perchlorates, where our DFT code's match a calculation with all the electrons."}, "notes": ["A Bader charge is not an oxidation state: in a salt it's usually smaller, and in an alloy it also counts how the atoms share the space.", "Our own script averages the atoms' charges, and gives any maximum of the density on a bond between two like atoms of a non-metal or metalloid to those atoms.", "Electrons between the atoms, as in an electride, count as an atom's unless the density has a maximum there.", "The values leave out spin–orbit coupling."], "values": {"mean_charges_e": {"Ca": 1.38, "Sb": -1.81, "P": -2.04}, "mean_basin_volumes_Å3": {"Ca": 15.1, "Sb": 48.4, "P": 40.3}}, "structure": {"cell": {"a": 9.272, "c": 9.381}, "sites": [["Ca", "8g", 0.0699, 0.1931, 0.3012], ["Ca", "8g", 0.0741, 0.3292, 0.9579], ["Sb", "2a", 0, 0, 0], ["Sb", "8g", 0.122, 0.2516, 0.6296], ["P", "2c", 0, 0.5, 0.25]], "relaxed_in": "r²SCAN+rVV10", "starting_structure": "a calculated one from the Alexandria database"}, "ground_state": {"method": "r²SCAN+rVV10", "program": "our DFT code", "energy_above_hull_meV_per_atom": 47, "magnetic_order": "none"}, "notes_on_the_results": {"notes": ["The remaining notes are on the crystal's structure and ground state.", "The ground state's Fermi level lies about 0.7 eV below a gap of about 1.4 eV, with 2 holes between them for every 14 atoms."]}, "run_times": {"this_property": ["Our DFT code, r²SCAN+rVV10 single point with Bader charges (14 atoms, 6×6×6 k-mesh): 22 s on 16 vCPUs (AMD EPYC)."]}}